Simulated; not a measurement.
{"material": "amorphous SiO₂/largely crystalline HfO₂ with an oxide layer of Pm, at 3.6×10¹⁴ cations/cm²", "family": "thinner and thicker dipole layers between amorphous silica and largely crystalline hafnia", "design": {"dopant": "Pm", "codopant": null, "share": 50, "cations": 4}, "added_cations_1e14_per_cm2": {"Pm": 3.63}, "method": "Learned potentials made this structure. NEP89 quenched the two films, and PET-MAD relaxed them, and then, with every mass set to 25 u, melted the middle of the stack at 5000 K, held it at 3200 K for 4.5 ps, cooled it to 1400 K in 9 ps and then to 100 K, and relaxed it. r²SCAN in our DFT code at 500 eV (PAW, Γ point, dipole correction) then relaxed it for up to 12 steps, towards 0.12 eV/Å. Atoms tagged 0 stayed where the potentials put them, and those tagged 2 moved as one body. The undoped stacks' and crystalline oxides' values were calculated beforehand in our DFT code, with the same PAW files. A threshold shift is the vacuum step of a blank, which is the same stack with a layer of HfO₂, less this stack's. The learned potential is poor for open 4f shells, so it melted La in place of Pm, and only the DFT relaxation tells the two apart. There Pm is trivalent, with its 4f electrons held in the core, so their levels are left out of the gap. The blank's layer has as many cations as this one. What HSE06 adds to the blank is taken from a blank with eight. No cell was tested for whether bonds still join the silica to the hafnia.", "check_against_measurements": "At this dose the method failed its check. With La, Al and Y, mean shifts from the blank were 0.165 V off, where predicting no shift gives 0.166, though the three came out in the measured order. From the stack with no layer, which wasn't the check's zero, they were 0.05 V off. The measured values were interpolated or scaled from other doses, and the other elements and quantities are unchecked at this one. No measured shift was compared for Pm.", "limits": "There is no silicon channel, gate metal or fixed charge, and the layer was put at the interface by hand. The potentials have no explicit long-range electrostatics. PET-MAD's energies favour large dipoles more than r²SCAN's do, so it probably exaggerates differences between layers. The slab's free faces can set its gap. The melt's height is fixed by an assumed volume for each oxide, which the added thickness mostly repeats.", "note": "This is one small glass. Its step scatters from glass to glass by 0.6 to 1.2 V, depending on the layer, so only the mean of many is a prediction. A state's shares are as our DFT code divides it among the atoms, and another division would give other shares.", "caution": "Some of these results are doubtful; see the notes after them.", "zero_of_the_shifts": "The blank only adds HfO₂ to HfO₂, which should shift nothing, yet its vacuum step lies 0.21 ± 0.05 V from that of the stack with no layer, for an unknown cause. So the zero of these shifts is unsure by about that much, and those from the blank were mostly more negative than the measured ones.", "threshold_shift_of_all_cells_V": {"mean": -0.421, "standard_error": 0.082, "cells": 128, "mean_from_the_stack_with_no_layer": -0.207}, "r2SCAN": {"vacuum_step_hafnia_less_silica_eV": 0.167, "slab_gap_eV": 3.457, "highest_filled_state_shares": {"O": 0.94, "Si": 0.0, "Hf": 0.06, "Pm": 0.0}, "lowest_empty_state_shares": {"O": 0.6, "Si": 0.3, "Hf": 0.0, "Pm": 0.1}, "threshold_shift_V": -1.166, "largest_force_left_eV_per_angstrom": 0.094, "dopants": {"Pm": {"effective_coordination_number": 4.94, "oxygen_bond_angstrom": 2.336, "share_of_its_oxygens_on_Si": 0.55, "share_of_its_oxygens_on_Hf": 0.55}}, "Si_O_Si_bridges": 40, "oxygens_on_one_Si": 16, "O_O_bonds": 0}, "structure_from_the_learned_potentials": {"cell_angstrom": [10.5, 10.5, 28.0], "elements": "O O Si O O O O Si Si O O Si O O O Si O O Si Si Si O O Si O O O Si O O Si Si O O O O O Si Si O O O Si Si O O Si O O Si O O O O O O O O O Si O Si Si O O O O Si Si O O Si O Hf O Hf O Hf Hf O O Hf Hf O O O O Hf O O O O O O O Hf O Hf O Hf O Hf O O Hf O O Hf O O O Hf O Hf O O O O O Hf O O O Hf O O O O Hf Hf O Hf Hf Hf O O O Hf O O O O O Hf Pm Pm O O Pm O O O O Pm", "tags": "0111010001010011100100100000110011000100101011101110101000011010111101111122111211212222112221121111121221112222222211111211121212211212222112221111111111", "positions_angstrom": [[2.293, 9.936, 7.203], [7.688, 0.644, 10.201], [4.887, 6.525, 14.756], [1.214, 4.796, 17.012], [10.026, 10.475, 7.408], [9.168, 7.132, 12.013], [7.614, 9.796, 6.099], [3.198, 8.731, 6.608], [0.568, 2.601, 8.676], [3.515, 1.519, 13.174], [9.346, 1.275, 5.311], [4.148, 0.521, 14.329], [1.461, 1.271, 8.684], [9.196, 4.045, 5.443], [3.159, 9.769, 14.714], [6.836, 6.776, 9.568], [6.023, 5.858, 15.704], [6.15, 9.936, 8.255], [1.002, 10.329, 8.102], [8.965, 7.135, 13.645], [3.392, 6.002, 7.485], [3.493, 7.612, 7.761], [8.314, 5.08, 16.644], [0.441, 7.893, 5.808], [5.853, 1.203, 6.293], [0.282, 7.858, 7.45], [1.754, 5.787, 7.551], [6.083, 5.442, 6.75], [7.862, 5.65, 10.317], [5.197, 10.404, 10.583], [0.398, 6.431, 8.26], [9.341, 2.633, 6.232], [5.677, 7.456, 10.413], [3.515, 2.831, 10.686], [2.081, 8.043, 5.536], [0.166, 2.857, 7.134], [4.703, 9.292, 6.127], [3.034, 4.155, 9.851], [6.062, 10.117, 6.638], [10.09, 9.16, 5.227], [4.647, 5.574, 13.428], [6.029, 2.026, 8.754], [3.352, 5.998, 12.478], [9.2, 10.286, 6.003], [1.034, 9.423, 9.439], [1.501, 3.803, 9.316], [0.921, 9.982, 11.039], [9.614, 5.577, 7.664], [10.005, 0.205, 11.205], [2.675, 1.925, 11.842], [9.764, 2.352, 9.608], [6.267, 6.156, 8.193], [3.154, 5.406, 10.917], [4.55, 5.86, 6.284], [1.408, 8.678, 11.75], [10.116, 6.56, 5.296], [7.469, 5.895, 5.977], [5.995, 3.833, 6.754], [8.076, 2.392, 7.212], [6.215, 0.542, 9.504], [4.591, 8.874, 17.141], [9.087, 5.544, 6.088], [9.01, 1.434, 10.762], [3.85, 4.76, 8.454], [5.594, 0.054, 13.737], [1.351, 2.74, 12.213], [5.595, 7.983, 14.557], [9.045, 6.803, 10.445], [6.465, 2.39, 7.236], [8.991, 9.877, 16.356], [0.058, 6.515, 9.844], [7.357, 5.04, 15.284], [3.248, 1.742, 18.429], [6.204, 2.308, 16.14], [4.681, 0.573, 20.764], [8.173, 1.835, 22.342], [0.156, 1.943, 17.923], [9.908, 3.595, 17.034], [1.269, 5.761, 15.169], [6.419, 2.986, 22.771], [3.369, 6.7, 15.414], [7.239, 8.932, 15.891], [9.919, 4.42, 21.24], [3.15, 9.748, 19.169], [4.68, 5.822, 20.758], [9.926, 0.544, 22.717], [1.17, 0.578, 20.759], [4.675, 7.082, 22.34], [8.143, 8.48, 14.025], [3.728, 7.568, 12.28], [9.929, 8.235, 22.769], [8.176, 8.551, 20.956], [4.678, 8.549, 20.951], [10.374, 6.877, 14.304], [8.168, 7.684, 17.133], [4.674, 1.835, 22.342], [6.309, 6.869, 18.665], [4.728, 7.84, 18.948], [7.012, 3.559, 14.789], [4.663, 3.55, 18.605], [6.09, 9.612, 19.153], [1.171, 1.835, 22.341], [8.215, 2.458, 16.845], [1.17, 3.302, 20.95], [1.172, 7.086, 22.336], [2.934, 7.144, 18.353], [2.027, 5.503, 13.287], [10.134, 8.604, 17.402], [6.43, 0.544, 22.714], [4.673, 3.296, 20.948], [2.922, 5.793, 22.702], [9.926, 9.672, 21.243], [8.169, 5.828, 20.759], [2.922, 4.416, 21.237], [8.17, 3.301, 20.952], [1.164, 5.826, 20.756], [6.532, 0.14, 16.644], [10.052, 6.99, 18.688], [8.073, 5.799, 13.998], [2.813, 8.58, 16.245], [1.436, 9.84, 17.104], [2.923, 8.233, 22.768], [6.431, 4.409, 19.164], [4.74, 0.283, 18.139], [8.161, 7.852, 9.54], [6.424, 5.793, 22.716], [4.968, 3.725, 16.732], [6.423, 8.234, 22.773], [1.396, 5.936, 18.622], [6.429, 9.668, 21.245], [8.181, 0.577, 20.761], [1.513, 0.683, 18.623], [8.105, 6.007, 18.533], [6.422, 4.42, 21.242], [9.712, 4.475, 18.903], [9.921, 2.986, 22.769], [2.923, 0.543, 22.71], [8.175, 7.082, 22.344], [2.922, 2.984, 22.768], [1.076, 7.395, 16.48], [10.116, 9.848, 19.036], [1.175, 8.552, 20.946], [9.92, 5.794, 22.712], [2.926, 9.668, 21.243], [3.421, 8.653, 10.399], [6.206, 8.903, 12.44], [8.732, 2.38, 12.003], [2.911, 4.518, 19.169], [8.256, 0.8, 18.345], [5.923, 1.893, 18.311], [4.432, 1.282, 15.748], [2.236, 0.499, 11.132], [10.48, 4.106, 15.007], [10.11, 3.956, 12.725]]}, "structure_after_r2SCAN": {"cell_angstrom": [10.5, 10.5, 28.0], "elements": "O O Si O O O O Si Si O O Si O O O Si O O Si Si Si O O Si O O O Si O O Si Si O O O O O Si Si O O O Si Si O O Si O O Si O O O O O O O O O Si O Si Si O O O O Si Si O O Si O Hf O Hf O Hf Hf O O Hf Hf O O O O Hf O O O O O O O Hf O Hf O Hf O Hf O O Hf O O Hf O O O Hf O Hf O O O O O Hf O O O Hf O O O O Hf Hf O Hf Hf Hf O O O Hf O O O O O Hf Pm Pm O O Pm O O O O Pm", "tags": "0111010001010011100100100000110011000100101011101110101000011010111101111122111211212222112221121111121221112222222211111211121212211212222112221111111111", "positions_angstrom": [[2.293, 9.936, 7.203], [7.695, 0.54, 10.179], [5.229, 6.739, 14.36], [1.624, 5.028, 16.606], [10.026, 10.475, 7.408], [9.244, 7.724, 11.738], [7.614, 9.796, 6.099], [3.198, 8.731, 6.608], [0.568, 2.601, 8.676], [3.543, 1.762, 13.117], [9.346, 1.275, 5.311], [4.392, 0.762, 14.12], [1.461, 1.271, 8.684], [9.196, 4.045, 5.443], [3.521, 9.935, 14.457], [6.905, 6.912, 9.476], [6.429, 6.144, 15.298], [6.15, 9.936, 8.255], [1.002, 10.329, 8.102], [9.274, 7.566, 13.375], [3.392, 6.002, 7.485], [3.493, 7.612, 7.761], [8.708, 5.356, 16.274], [0.441, 7.893, 5.808], [5.853, 1.203, 6.293], [0.282, 7.858, 7.45], [1.754, 5.787, 7.551], [6.083, 5.442, 6.75], [7.917, 5.878, 10.38], [5.159, 10.495, 10.547], [0.398, 6.431, 8.26], [9.341, 2.633, 6.232], [5.837, 7.743, 10.296], [3.456, 2.926, 10.682], [2.081, 8.043, 5.536], [0.166, 2.857, 7.134], [4.703, 9.292, 6.127], [3.01, 4.219, 9.818], [6.062, 10.117, 6.638], [10.09, 9.16, 5.227], [4.965, 5.707, 13.098], [6.029, 2.026, 8.754], [3.604, 6.141, 12.255], [9.2, 10.286, 6.003], [1.105, 9.427, 9.435], [1.47, 3.837, 9.288], [0.99, 9.997, 11.04], [9.614, 5.577, 7.664], [10.032, 0.151, 11.163], [2.594, 2.056, 11.837], [9.749, 2.318, 9.599], [6.267, 6.156, 8.193], [3.268, 5.561, 10.728], [4.55, 5.86, 6.284], [1.545, 8.715, 11.732], [10.116, 6.56, 5.296], [7.469, 5.895, 5.977], [5.995, 3.833, 6.754], [8.076, 2.392, 7.212], [6.213, 0.554, 9.476], [5.219, 9.108, 16.652], [9.087, 5.544, 6.088], [9.022, 1.361, 10.739], [3.85, 4.76, 8.454], [5.827, 0.426, 13.431], [1.223, 2.822, 12.149], [5.915, 8.191, 14.1], [9.108, 7.024, 10.313], [6.465, 2.39, 7.236], [9.279, 10.168, 16.105], [0.11, 6.548, 9.834], [7.786, 5.356, 14.919], [3.656, 2.093, 17.999], [6.693, 2.571, 15.662], [5.17, 0.972, 20.286], [8.662, 2.234, 21.865], [0.532, 2.21, 17.5], [10.301, 3.884, 16.7], [1.512, 6.033, 14.806], [6.908, 3.385, 22.294], [3.75, 6.933, 15.068], [7.483, 9.18, 15.646], [10.408, 4.819, 20.763], [3.659, 10.068, 18.638], [5.17, 6.222, 20.281], [10.415, 0.943, 22.24], [1.659, 0.977, 20.282], [5.164, 7.481, 21.862], [8.391, 8.856, 13.804], [3.918, 7.716, 12.117], [10.418, 8.634, 22.292], [8.666, 8.95, 20.479], [5.167, 8.948, 20.474], [10.695, 7.349, 14.03], [8.626, 7.899, 16.652], [5.163, 2.234, 21.865], [6.869, 7.32, 18.36], [5.244, 8.209, 18.534], [7.596, 3.871, 14.306], [5.15, 3.906, 18.116], [6.61, 10.024, 18.66], [1.66, 2.234, 21.864], [8.603, 2.762, 16.446], [1.659, 3.701, 20.473], [1.662, 7.485, 21.859], [3.452, 7.501, 17.9], [2.321, 5.611, 13.069], [10.54, 8.925, 17.017], [6.919, 0.944, 22.237], [5.162, 3.696, 20.47], [3.412, 6.192, 22.225], [10.415, 10.071, 20.766], [8.658, 6.227, 20.282], [3.411, 4.815, 20.76], [8.66, 3.7, 20.475], [1.654, 6.225, 20.279], [6.963, 0.528, 16.193], [10.491, 7.347, 18.318], [8.489, 6.135, 13.631], [3.261, 8.754, 16.019], [1.827, 10.09, 16.701], [3.412, 8.632, 22.291], [6.892, 4.802, 18.668], [5.173, 0.672, 17.626], [8.269, 7.89, 9.202], [6.913, 6.192, 22.238], [5.474, 3.997, 16.219], [6.912, 8.634, 22.296], [1.856, 6.284, 18.136], [6.918, 10.067, 20.768], [8.67, 0.976, 20.284], [1.939, 1.007, 18.157], [8.577, 6.356, 18.123], [6.911, 4.819, 20.765], [10.203, 4.83, 18.503], [10.41, 3.386, 22.292], [3.412, 0.942, 22.233], [8.664, 7.482, 21.866], [3.411, 3.383, 22.29], [1.51, 7.59, 16.228], [10.529, 10.204, 18.608], [1.665, 8.951, 20.468], [10.409, 6.193, 22.235], [3.416, 10.067, 20.766], [3.513, 8.821, 10.359], [6.494, 9.239, 12.212], [8.63, 2.229, 11.997], [3.415, 4.917, 18.678], [8.64, 1.059, 17.892], [6.376, 2.245, 17.872], [4.754, 1.478, 15.553], [2.229, 0.59, 11.148], [10.692, 4.424, 14.686], [9.856, 3.887, 12.697]]}, "notes_on_the_results": {"known_limit": "Where our DFT code holds a lanthanide's 4f shell in the core, it uses pslibrary's PAW files with an added f projector. That projector was set by agreement with VASP, so a repeat in VASP isn't wholly independent. "}, "run_times": ["melt and quench of 2 cells with the learned potential PET-MAD, 64 runs (154 atoms): 2,827 to 5,290 s each on 4 vCPUs (AMD EPYC).", "r²SCAN relaxation in our DFT code, 128 runs (154 atoms): 116 to 854 s each on 16 vCPUs (AMD EPYC, Intel Xeon).", "HSE06 single point in our DFT code, 4 runs (154 atoms): 492 to 603 s each on 16 vCPUs (AMD EPYC)."]}